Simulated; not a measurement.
{"formula": "Ca3Fe2Mo2O12", "space_group": "P1", "property": "Bader charges", "method": {"name": "r²SCAN+U (U = 2.5 eV on Fe and 2.7 eV on Mo), with Bader's analysis of the density", "program": "our DFT code", "known_error": "In our tests on over 100 crystals, our DFT code's and VASP's mean charges of an element differed by 0.01 e in the median, and by about 0.3 e at most, in perchlorates, where our DFT code's match a calculation with all the electrons."}, "notes": ["Sites are numbered by element in the order of the structure's list, and are given only where an element's atoms differ by 0.05 e or more.", "A Bader charge is not an oxidation state: in a salt it's usually smaller, and in an alloy it also counts how the atoms share the space.", "Our own script averages the atoms' charges, and gives any maximum of the density on a bond between two like atoms of a non-metal or metalloid to those atoms.", "The remaining notes are on the crystal's structure and ground state.", "In our tests on oxides, the gap in r²SCAN with a U missed measured ones by 0.5 eV on average, and was about as often too wide as too narrow.", "r²SCAN+U can choose the wrong magnetic order, or give one to a crystal that really has none."], "structure": {"cell": {"a": 5.351, "b": 5.462, "c": 7.679, "alpha": 89.8, "beta": 89.77, "gamma": 89.8}, "sites": [["Ca", "1a", 0, 0, 0], ["Ca", "1a", 0.0155, 0.0912, 0.4982], ["Ca", "1a", 0.4937, 0.6022, 0.498], ["Fe", "1a", 0.004, 0.5546, 0.2536], ["Fe", "1a", 0.502, 0.0622, 0.7427], ["Mo", "1a", 0.0006, 0.5444, 0.7623], ["Mo", "1a", 0.5115, 0.0613, 0.2349], ["O", "1a", 0.0785, 0.5573, 0.9915], ["O", "1a", 0.2119, 0.8288, 0.7073], ["O", "1a", 0.2216, 0.8461, 0.2855], ["O", "1a", 0.2877, 0.341, 0.6923], ["O", "1a", 0.3052, 0.3264, 0.2998], ["O", "1a", 0.4289, 0.0713, 0.003], ["O", "1a", 0.5842, 0.0267, 0.4927], ["O", "1a", 0.7156, 0.7765, 0.2106], ["O", "1a", 0.7312, 0.7516, 0.7804], ["O", "1a", 0.8055, 0.2444, 0.2138], ["O", "1a", 0.823, 0.2443, 0.7802], ["O", "1a", 0.9215, 0.5286, 0.5011]], "relaxed_in": "r²SCAN+U (U = 2.5 eV on Fe and 2.7 eV on Mo)", "starting_structure": "a calculated one from the Alexandria database"}, "values": {"mean_charges_e": {"Ca": 1.61, "Fe": 1.96, "Mo": 2.91, "O": -1.21}, "charges_of_unlike_sites_e": {"O1": -1.1, "O2": -1.27, "O3": -1.28, "O4": -1.24, "O5": -1.2, "O6": -1.14, "O7": -1.3, "O8": -1.18, "O9": -1.13, "O10": -1.2, "O11": -1.22, "O12": -1.31}, "mean_basin_volumes_Å3": {"Ca": 11.2, "Fe": 7.5, "Mo": 8.4, "O": 13.2}}, "ground_state": {"method": "r²SCAN+U", "program": "our DFT code", "energy_above_hull_meV_per_atom": 101, "magnetic_order": "antiferromagnetic"}, "run_times": {"this_property": ["Our DFT code, r²SCAN+U single point with Bader charges (38 atoms, 96 k-points, spin-polarised): 2.0 min on 16 vCPUs (AMD EPYC)."]}}